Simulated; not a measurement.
{"material": "amorphous SiO₂/largely crystalline HfO₂ with an oxide layer of 50% Mo and 50% Y", "family": "dipole layers between amorphous silica and largely crystalline hafnia", "design": {"dopant": "Y", "codopant": "Mo", "share": 50}, "added_cations_1e14_per_cm2": {"Mo": 3.63, "Y": 3.63}, "method": "Learned potentials made this structure. NEP89 quenched the two films, and PET-MAD relaxed them, and then, with every mass set to 25 u, melted the middle of the stack at 5000 K, held it at 3200 K for 4.5 ps, cooled it to 1400 K in 9 ps and then to 100 K, and relaxed it. r²SCAN at 500 eV (PAW, Γ point, dipole correction) then relaxed it for up to 12 steps, towards 0.12 eV/Å. Atoms tagged 0 stayed where the potentials put them, and those tagged 2 moved as one body. The undoped stacks' and crystalline oxides' values were calculated beforehand in the DFT code, with the same PAW files. A threshold shift is the vacuum step of a blank, which is the same stack with a layer of HfO₂, less this stack's.", "check_against_measurements": "This method missed its check: for six elements, differences between mean shifts were 0.32 V off, where 0.25 was allowed and predicting no change gives 0.44. That supports a large change's direction, and not its size. The other quantities are unchecked. No measured shift was compared for Mo. Measured with Y alone, in other stacks: −0.14 V for 0.1 nm of its oxide, and −0.22 V for 0.7 nm (Zheng et al., IEEE Transactions on Electron Devices, 2022).", "limits": "There is no silicon channel, gate metal or fixed charge, and the layer was put at the interface by hand. The potentials have no explicit long-range electrostatics. PET-MAD's energies favour large dipoles more than r²SCAN's do, so it probably exaggerates differences between layers. The slab's free faces can set its gap. The melt's height is fixed by an assumed volume for each oxide, which the added thickness mostly repeats.", "note": "This is one small glass. Its step scatters from glass to glass by 0.6 to 1.2 V, depending on the layer, so only the mean of many is a prediction. A state's shares are as the DFT code divides it among the atoms, and another division would give other shares.", "zero_of_the_shifts": "The blank only adds HfO₂ to HfO₂, which should shift nothing, yet its vacuum step lies 0.26 ± 0.05 V from that of the stack with no layer, for an unknown cause. So the zero of these shifts is unsure by about that much, and those from the blank were mostly more negative than the measured ones. This layer's mean shift is negative from the blank and positive from the stack with no layer, so the calculation doesn't show which way it moves a threshold.", "threshold_shift_of_all_cells_V": {"mean": -0.226, "standard_error": 0.074, "cells": 128, "mean_from_the_stack_with_no_layer": 0.039}, "r2SCAN": {"vacuum_step_hafnia_less_silica_eV": -2.126, "slab_gap_eV": 1.73, "highest_filled_state_shares": {"O": 0.95, "Si": 0.03, "Hf": 0.0, "Mo": 0.0, "Y": 0.01}, "lowest_empty_state_shares": {"O": 0.37, "Si": 0.0, "Hf": 0.03, "Mo": 0.59, "Y": 0.0}, "threshold_shift_V": 0.466, "largest_force_left_eV_per_angstrom": 0.098, "dopants": {"Mo": {"effective_coordination_number": 4.06, "oxygen_bond_angstrom": 1.786, "share_of_its_oxygens_on_Si": 0.0, "share_of_its_oxygens_on_Hf": 0.53}, "Y": {"effective_coordination_number": 6.16, "oxygen_bond_angstrom": 2.302, "share_of_its_oxygens_on_Si": 0.24, "share_of_its_oxygens_on_Hf": 0.57}}, "Si_O_Si_bridges": 46, "oxygens_on_one_Si": 4, "O_O_bonds": 0}, "structure_from_the_learned_potentials": {"cell_angstrom": [10.5, 10.5, 30.0], "elements": "O O O O O O Si O O O O Si O Si O O O O O O Si Si O O O Si O O Si Si O O Si O O O Si Si O O O Si O Si O Si O O O O O Si Si Si O O Si Si O Si O Si O Si O O O Si O O O Si O Hf Hf O O Hf O Hf Hf O O Hf O O Hf O O O O O Hf Hf Hf O O O O O O Hf O Hf O O O Hf O Hf O Hf Hf Hf O O Hf O O O O O O Hf O O O O O O O O Hf O O O Hf Hf O O Hf Hf O O O O Mo O O Y O O O Y Mo O Mo O Y O O O O O O O O O Y Mo", "tags": "01110010100100101010101110010100001011001011010001100111001001001101110112221122112222222111111122212222122211122111112121111222112112212122211111111111111111111111111111", "positions_angstrom": [[5.513, 0.102, 5.522], [9.491, 0.746, 9.735], [0.326, 6.25, 12.695], [6.571, 7.063, 10.013], [1.048, 9.253, 6.285], [4.401, 6.578, 8.41], [4.319, 3.721, 9.648], [0.268, 1.223, 5.481], [5.941, 1.402, 12.498], [9.171, 1.807, 7.467], [7.974, 6.078, 5.352], [4.779, 2.53, 12.38], [6.774, 4.021, 6.331], [9.333, 6.546, 8.094], [8.113, 0.26, 11.975], [2.059, 8.61, 8.599], [8.59, 8.9, 10.206], [5.366, 3.629, 8.412], [9.185, 6.486, 9.711], [2.837, 3.448, 8.972], [5.223, 7.618, 9.311], [8.251, 4.642, 6.131], [4.491, 5.106, 10.534], [7.953, 7.242, 12.102], [5.188, 4.065, 12.796], [6.03, 10.327, 8.536], [4.247, 4.987, 6.368], [6.289, 0.197, 10.084], [10.263, 1.562, 8.619], [2.542, 8.494, 10.179], [8.074, 7.434, 7.54], [4.642, 2.486, 6.113], [9.298, 1.867, 5.847], [9.106, 3.44, 5.409], [2.39, 9.866, 11.055], [2.879, 0.58, 6.021], [6.516, 0.153, 11.7], [1.583, 5.938, 11.791], [4.71, 0.629, 7.995], [7.489, 8.835, 5.426], [1.4, 0.59, 13.487], [4.408, 0.924, 6.405], [1.775, 7.212, 10.77], [1.441, 0.426, 11.856], [7.22, 0.104, 7.482], [4.523, 5.403, 12.158], [5.75, 8.758, 8.299], [9.016, 5.047, 7.52], [2.831, 7.26, 6.465], [1.581, 1.843, 11.039], [3.6, 2.084, 13.316], [1.318, 0.357, 6.401], [1.547, 7.996, 7.192], [1.578, 3.203, 10.073], [3.004, 5.74, 12.617], [1.437, 4.555, 10.923], [7.268, 7.373, 6.106], [4.265, 6.544, 6.788], [6.053, 9.202, 12.276], [5.257, 3.793, 6.8], [1.049, 0.831, 7.938], [6.541, 7.785, 12.891], [5.643, 7.14, 6.146], [7.098, 10.354, 5.87], [4.498, 2.558, 10.762], [4.148, 8.243, 10.322], [0.276, 7.023, 7.474], [9.187, 10.224, 10.905], [5.429, 6.658, 12.64], [0.253, 2.989, 9.179], [8.124, 0.929, 5.209], [8.084, 7.394, 10.471], [2.479, 9.664, 21.041], [0.466, 1.87, 24.361], [0.466, 7.125, 24.359], [5.719, 3.023, 24.782], [0.824, 3.371, 16.436], [7.533, 3.745, 20.059], [9.22, 8.275, 24.784], [9.217, 9.71, 23.255], [8.876, 6.023, 18.339], [9.043, 9.696, 21.14], [2.211, 8.273, 24.785], [7.466, 7.126, 24.364], [7.466, 0.621, 22.774], [3.965, 0.621, 22.772], [2.216, 4.459, 23.262], [5.717, 8.274, 24.791], [9.217, 5.832, 24.732], [5.449, 4.42, 21.14], [5.286, 8.82, 16.898], [8.921, 2.142, 20.612], [3.911, 5.923, 20.637], [9.651, 9.171, 19.245], [7.534, 0.531, 20.608], [9.528, 7.313, 20.32], [7.47, 3.347, 22.968], [3.966, 5.872, 22.777], [0.469, 5.864, 22.779], [2.664, 8.463, 15.665], [0.468, 3.338, 22.97], [3.966, 7.123, 24.363], [5.713, 0.583, 24.729], [2.215, 9.708, 23.254], [8.463, 6.658, 16.535], [0.466, 8.588, 22.961], [2.219, 5.831, 24.734], [5.718, 4.464, 23.258], [3.976, 1.092, 19.156], [4.394, 2.753, 20.333], [10.496, 8.42, 14.84], [5.716, 9.711, 23.26], [9.22, 4.461, 23.261], [0.578, 6.094, 20.701], [5.857, 3.268, 18.733], [9.553, 4.466, 21.108], [0.338, 2.795, 20.821], [2.326, 1.857, 20.81], [2.214, 3.02, 24.79], [7.468, 5.748, 19.814], [3.967, 3.346, 22.973], [6.247, 3.28, 15.914], [1.875, 4.434, 21.186], [1.913, 4.364, 17.867], [0.329, 5.485, 18.76], [9.215, 0.58, 24.728], [3.967, 8.594, 22.974], [0.466, 0.614, 22.776], [7.811, 8.166, 18.787], [0.024, 8.074, 17.813], [7.465, 5.873, 22.78], [6.238, 2.047, 20.746], [10.312, 10.409, 14.839], [9.217, 3.022, 24.787], [5.714, 5.832, 24.732], [6.251, 9.539, 21.012], [7.467, 1.877, 24.357], [1.04, 7.284, 16.304], [7.465, 8.595, 22.973], [2.215, 0.578, 24.726], [3.965, 1.873, 24.358], [7.179, 7.658, 20.688], [0.654, 0.218, 19.21], [0.759, 2.869, 18.921], [1.03, 3.442, 13.682], [2.282, 7.018, 20.509], [2.408, 0.291, 19.756], [3.471, 3.448, 16.659], [8.454, 0.259, 18.766], [9.837, 1.772, 17.451], [3.549, 4.348, 19.243], [0.952, 0.576, 16.236], [8.532, 3.941, 18.324], [7.475, 8.594, 16.493], [3.681, 9.479, 16.708], [8.752, 10.286, 16.041], [10.264, 3.834, 14.779], [5.324, 7.172, 20.39], [9.231, 6.716, 14.035], [7.155, 7.911, 14.364], [8.849, 4.531, 13.994], [9.551, 2.175, 15.163], [2.843, 9.499, 18.302], [0.198, 5.655, 15.451], [5.481, 5.636, 17.076], [3.891, 0.548, 16.002], [2.371, 6.12, 17.15], [0.012, 10.078, 11.781], [2.443, 2.035, 15.029], [5.24, 3.948, 17.092]]}, "structure_after_r2SCAN": {"cell_angstrom": [10.5, 10.5, 30.0], "elements": "O O O O O O Si O O O O Si O Si O O O O O O Si Si O O O Si O O Si Si O O Si O O O Si Si O O O Si O Si O Si O O O O O Si Si Si O O Si Si O Si O Si O Si O O O Si O O O Si O Hf Hf O O Hf O Hf Hf O O Hf O O Hf O O O O O Hf Hf Hf O O O O O O Hf O Hf O O O Hf O Hf O Hf Hf Hf O O Hf O O O O O O Hf O O O O O O O O Hf O O O Hf Hf O O Hf Hf O O O O Mo O O Y O O O Y Mo O Mo O Y O O O O O O O O O Y Mo", "tags": "01110010100100101010101110010100001011001011010001100111001001001101110112221122112222222111111122212222122211122111112121111222112112212122211111111111111111111111111111", "positions_angstrom": [[5.513, 0.102, 5.522], [9.472, 0.757, 9.731], [0.382, 6.142, 12.708], [6.59, 7.02, 9.984], [1.048, 9.253, 6.285], [4.401, 6.578, 8.41], [4.323, 3.704, 9.638], [0.268, 1.223, 5.481], [6.027, 1.383, 12.474], [9.171, 1.807, 7.467], [7.974, 6.078, 5.352], [4.842, 2.48, 12.32], [6.774, 4.021, 6.331], [9.333, 6.546, 8.094], [8.173, 0.168, 11.98], [2.059, 8.61, 8.599], [8.587, 8.872, 10.143], [5.366, 3.629, 8.412], [9.211, 6.459, 9.708], [2.837, 3.448, 8.972], [5.248, 7.601, 9.299], [8.251, 4.642, 6.131], [4.496, 5.077, 10.536], [7.992, 7.197, 12.065], [5.205, 4.013, 12.787], [6.03, 10.327, 8.536], [4.247, 4.987, 6.368], [6.315, 0.155, 10.094], [10.263, 1.562, 8.619], [2.577, 8.424, 10.154], [8.074, 7.434, 7.54], [4.642, 2.486, 6.113], [9.298, 1.867, 5.847], [9.106, 3.44, 5.409], [2.467, 9.81, 10.994], [2.879, 0.58, 6.021], [6.573, 0.104, 11.704], [1.628, 5.88, 11.778], [4.71, 0.629, 7.995], [7.489, 8.835, 5.426], [1.479, 0.398, 13.375], [4.408, 0.924, 6.405], [1.799, 7.151, 10.754], [1.488, 0.343, 11.747], [7.22, 0.104, 7.482], [4.553, 5.362, 12.154], [5.75, 8.758, 8.299], [9.016, 5.047, 7.52], [2.831, 7.26, 6.465], [1.595, 1.769, 10.963], [3.633, 1.974, 13.175], [1.318, 0.357, 6.401], [1.547, 7.996, 7.192], [1.587, 3.166, 10.053], [3.04, 5.711, 12.625], [1.482, 4.492, 10.937], [7.268, 7.373, 6.106], [4.265, 6.544, 6.788], [6.102, 9.161, 12.308], [5.257, 3.793, 6.8], [1.049, 0.831, 7.938], [6.597, 7.727, 12.883], [5.643, 7.14, 6.146], [7.098, 10.354, 5.87], [4.563, 2.522, 10.712], [4.179, 8.176, 10.339], [0.276, 7.023, 7.474], [9.208, 10.178, 10.852], [5.475, 6.609, 12.631], [0.247, 2.992, 9.178], [8.124, 0.929, 5.209], [8.098, 7.366, 10.439], [2.985, 9.088, 20.767], [0.923, 1.308, 24.075], [0.924, 6.563, 24.073], [6.176, 2.461, 24.497], [1.122, 3.012, 16.193], [7.98, 3.224, 19.7], [9.677, 7.712, 24.498], [9.674, 9.148, 22.97], [9.262, 5.63, 17.988], [9.468, 9.189, 20.889], [2.668, 7.71, 24.5], [7.923, 6.564, 24.078], [7.923, 0.059, 22.489], [4.423, 0.058, 22.487], [2.674, 3.897, 22.977], [6.174, 7.712, 24.506], [9.674, 5.27, 24.447], [5.887, 3.866, 20.839], [5.512, 8.48, 16.696], [9.35, 1.598, 20.144], [4.35, 5.382, 20.352], [10.111, 8.654, 19.042], [7.934, -0.02, 20.324], [10.004, 6.826, 20.135], [7.927, 2.785, 22.682], [4.424, 5.31, 22.492], [0.927, 5.301, 22.494], [2.953, 8.073, 15.308], [0.925, 2.776, 22.684], [4.423, 6.561, 24.078], [6.171, 0.021, 24.444], [2.672, 9.146, 22.968], [8.539, 6.319, 16.305], [0.923, 8.025, 22.675], [2.676, 5.268, 24.448], [6.175, 3.901, 22.972], [4.402, 0.523, 18.878], [4.844, 2.237, 19.984], [10.596, 8.094, 14.721], [6.173, 9.149, 22.974], [9.677, 3.899, 22.976], [1.005, 5.534, 20.414], [6.281, 2.744, 18.4], [10.005, 3.874, 20.838], [0.783, 2.207, 20.526], [2.807, 1.331, 20.577], [2.672, 2.458, 24.505], [7.968, 5.224, 19.54], [4.424, 2.784, 22.687], [6.534, 2.854, 15.547], [2.333, 3.884, 20.912], [2.274, 3.941, 17.58], [0.688, 4.966, 18.508], [9.672, 0.018, 24.442], [4.424, 8.032, 22.689], [0.923, 0.052, 22.49], [8.245, 7.62, 18.624], [0.278, 7.46, 17.545], [7.922, 5.311, 22.494], [6.668, 1.508, 20.422], [10.436, 10.07, 14.656], [9.674, 2.46, 24.502], [6.172, 5.27, 24.446], [6.685, 8.984, 20.763], [7.924, 1.315, 24.071], [1.329, 6.881, 15.955], [7.923, 8.032, 22.687], [2.672, 0.016, 24.44], [4.422, 1.311, 24.073], [7.644, 7.079, 20.492], [1.032, -0.25, 19.17], [1.227, 2.367, 18.662], [1.107, 3.195, 13.472], [2.711, 6.449, 20.149], [2.841, -0.223, 19.543], [3.794, 2.986, 16.404], [8.816, -0.384, 18.472], [10.088, 1.416, 17.281], [3.986, 3.851, 18.929], [1.098, 0.166, 16.083], [8.939, 3.45, 17.962], [7.716, 8.351, 16.465], [3.905, 9.09, 16.408], [8.866, 10.048, 15.796], [10.374, 3.517, 14.6], [5.794, 6.605, 20.168], [9.195, 6.408, 13.997], [7.238, 7.766, 14.345], [8.971, 4.213, 13.789], [9.741, 1.863, 15.027], [3.005, 9.055, 17.971], [0.248, 5.293, 15.392], [5.761, 5.151, 16.804], [4.076, 0.173, 15.73], [2.636, 5.682, 16.788], [0.066, 9.974, 11.664], [2.559, 1.685, 14.906], [5.572, 3.463, 16.793]]}, "run_times": ["melt and quench of 2 cells with the learned potential PET-MAD, 64 runs (170 atoms): 2,051 to 5,493 s each on 4 vCPUs (AMD EPYC, Intel Xeon).", "r²SCAN relaxation, 128 runs (170 atoms): 131 to 1,350 s each on 16 vCPUs (AMD EPYC, Intel Xeon).", "HSE06 single point, 4 runs (170 atoms): 487 to 845 s each on 16 vCPUs (AMD EPYC, Intel Xeon)."]}